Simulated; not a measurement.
{"formula": "MnV4Se8", "space_group": "F-43m", "property": "relaxed structure and formation energy", "method": {"name": "r²SCAN", "program": "dft", "known_error": "On compounds other than oxides and halides in our tests, it missed measured formation enthalpies by 0.06 eV per atom and volumes by 1.6% on average. Its competing phases and elements may have used one too. Put on one zero, their energies agreed within 0.13 meV per atom in nine of ten, but about one magnetic run in fifty ended in another state."}, "notes": ["A learned potential took the relaxation's first steps, and DFT finished it. No distortion of lower symmetry was looked for, except any that an order of spins or orbitals brings, so the crystal may be unstable against one.", "The hull is built from a list of measured and predicted phases of these elements, in the same method. Most of those were relaxed by a learned potential and then loosely by DFT, which in a few left the potential's cell as it was.", "In our tests the cohesive energies of 22 transition metals missed by 0.4 eV per atom on average, and a compound carries its elements' errors in proportion.", "A label such as Se1 counts that element's sites, in the structure's order.", "The formation energy is relative to antiferromagnetic δ-Mn (lower in r²SCAN than its usual form), bcc V and trigonal Se.", "r²SCAN can choose the wrong magnetic order, or give one to a crystal that really has none."], "caution": "Some of these results are doubtful; see the notes after them.", "values": {"formation_energy_eV_per_atom": -0.941, "energy_above_hull_meV_per_atom": 0, "cohesive_energy_eV_per_atom": 4.18, "band_gap_eV": 0.38, "gap_is_direct": true, "least_direct_gap_eV": 0.38, "density_g_per_cm3": 5.36, "volume_Å3_per_atom": 21.21, "magnetic_order": "ferromagnetic", "kind_of_order_is_decided_in_this_method": true, "net_moment_μB_per_formula_unit": 11.0, "dimensions_of_bonding": 3, "is_polar": false, "nearest_neighbours_Å": {"Mn–Se": 2.45, "V–Se": 2.46}, "neighbours": {"Mn": "4 Se at 2.45 Å [MnSe₄ tetrahedron]", "V": "6 Se (3 at 2.46 and 3 at 2.65 Å) and 3 V at 3.21 Å [VSe₆ octahedron, angles 77 to 98°]", "Se1": "1 Mn at 2.45 Å and 3 V at 2.65 Å", "Se2": "3 V at 2.46 Å"}, "lowest_mixture_of_other_formulas": [{"formula": "V5Se8", "space_group": "C2/m", "share_of_atoms": 0.8, "formation_energy_eV_per_atom": -0.98, "structure_is_from": "the Materials Project"}, {"formula": "MnSe2", "space_group": "P-3m1", "share_of_atoms": 0.139, "formation_energy_eV_per_atom": -0.675, "structure_is_by_analogy": true}, {"formula": "MnSe", "space_group": "F-43m", "share_of_atoms": 0.061, "formation_energy_eV_per_atom": -0.94, "structure_is_from": "the Materials Project"}], "energy_above_that_mixture_meV_per_atom": -6}, "structure": {"cell": {"a": 10.332}, "sites": [["Mn", "4a", 0, 0, 0], ["V", "16e", 0.3902, 0.3902, 0.3902], ["Se", "16e", 0.137, 0.137, 0.137], ["Se", "16e", 0.6271, 0.6271, 0.6271]], "relaxed_in": "r²SCAN", "before_relaxation": {"source": "a calculated one from the Alexandria database", "space_group": "F-43m", "cell": {"a": 10.318}, "sites": [["Mn", "4a", 0, 0, 0], ["V", "16e", 0.3915, 0.3915, 0.3915], ["Se", "16e", 0.1372, 0.1372, 0.1372], ["Se", "16e", 0.6288, 0.6288, 0.6288]]}}, "notes_on_the_results": {"notes": ["Through its 4 Se, Mn shares corners with 12 V. Through its 6 Se, V shares edges with 6 V, and corners with 3 Mn.", "The MnSe₂ in the mixture lies 46 meV per atom below a measured form, which is in space group Pa-3 (COD 1010097).", "The MnSe in the mixture lies 40 meV per atom below its usual form, which is in space group Fm-3m (COD 1541251).", "Another structure of this formula, one built by analogy with a form of MnNb₄Se₈, in space group P6_3/mmc, lies 70 meV per atom above the crystal.", "The band gap is direct, at Γ. Both edges of the gap belong to the majority spin.", "Without a U, the gap in r²SCAN of a compound with moments on an open d shell can be several times too narrow."]}, "run_times": {"relaxation_and_ground_state": ["The learned potential PET-OMat, first guess at the structure, which DFT may not use (13 atoms): 12 s on 4 vCPUs (AMD EPYC).", "r²SCAN single point, 10 runs (spin-polarised): from 14 s (13 atoms, 4×4×4 k-mesh, light settings) to 36 s (26 atoms, 32 k-points, light settings) on 4 vCPUs (AMD EPYC), summing to 4.7 min.", "r²SCAN single point, 4 runs (26 atoms, spin-polarised): from 21 s to 38 s (both of those: 32 k-points, light settings) on 16 vCPUs (AMD EPYC), summing to 1.9 min.", "r²SCAN relaxation (13 atoms, 4×4×4 k-mesh, spin-polarised, 6 steps): 28 s on 4 vCPUs (AMD EPYC).", "r²SCAN single point with band energies (13 atoms, 5×5×5 k-mesh, bands at 32 k-points, spin-polarised): 21 s on 16 vCPUs (AMD EPYC).", "r²SCAN single point with band energies (13 atoms, 5×5×5 k-mesh, bands at 2 k-points, spin-polarised): 24 s on 4 vCPUs (AMD EPYC).", "Together these used 59 vCPU-minutes."]}}